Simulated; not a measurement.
{"formula": "LuMoO4Br", "space_group": "P-1", "property": "large polarons", "method": {"name": "r²SCAN, by Fröhlich's model and Feynman's solution of it, from the band masses, the Born charges and the vibrations at Γ", "program": "dft", "known_error": "In our tests on six simple semiconductors and halides, the electrons' coupling lay within 20% of the value that follows from measurements in five (listed by Devreese, arXiv:cond-mat/0004497) and was half of it in CuCl (whose measured phonon we took from memory), and holes, edges of d or f bands and compounds of Pb, Bi or Po weren't tested."}, "notes": ["Spin–orbit coupling is left out. Where an edge is made of the levels of Br, other than s levels, it can change that carrier's mass severalfold, and the other values change with the mass.", "Masses are in electron masses, at the polar phonons' energy from each band edge, and α is the Fröhlich coupling. The model leaves out short-range forces, which can trap a carrier whatever its α.", "Here k is in the reciprocal vectors of the cell that is given.", "The remaining notes are on the crystal's structure and ground state.", "The gap in r²SCAN is typically 20 to 30% too narrow, by our tests."], "values": {"electron_frohlich_coupling": 4.16, "electron_polaron_binding_meV": 189, "electron_polaron_mass_m_e": 5.3, "hole_frohlich_coupling": 6.89, "hole_polaron_binding_meV": null, "hole_polaron_mass_m_e": null, "mean_longitudinal_polar_phonon_meV": 43}, "structure": {"cell": {"a": 6.898, "b": 7.149, "c": 10.682, "alpha": 102.41, "beta": 108.07, "gamma": 95.56}, "sites": [["Lu", "2i", 0.1231, 0.3335, 0.2339], ["Lu", "2i", 0.1693, 0.0949, 0.7308], ["Mo", "2i", 0.2249, 0.8171, 0.1342], ["Mo", "2i", 0.2713, 0.582, 0.6269], ["O", "2i", 0.0893, 0.0093, 0.1859], ["O", "2i", 0.1546, 0.625, 0.1992], ["O", "2i", 0.1569, 0.7754, 0.7043], ["O", "2i", 0.1517, 0.7365, 0.9571], ["O", "2i", 0.1669, 0.5006, 0.4477], ["O", "2i", 0.2295, 0.3877, 0.6969], ["O", "2i", 0.4622, 0.3468, 0.331], ["O", "2i", 0.4932, 0.8952, 0.204], ["Br", "2i", 0.2345, 0.9881, 0.4776], ["Br", "2i", 0.3132, 0.2782, 0.0148]], "relaxed_in": "r²SCAN", "starting_structure": "a calculated one from the Materials Project"}, "ground_state": {"method": "r²SCAN", "program": "dft", "energy_above_hull_meV_per_atom": 0, "magnetic_order": "none"}, "notes_on_the_results": {"notes": ["ε∞ is 3.87 and ε₀ is 10.0, and 1/ε∞ − 1/ε₀, as a mean over directions, is 0.159. The longitudinal polar modes that screen most lie between 19 and 120 meV. One mean stands for them only roughly.", "Electrons, at the zone-boundary point k = (0.5, 0, −0.5): the conductivity mass is 1.9, and α uses ⟨√m⟩² = 1.9. Summed over the polar modes, α is 4.16, and with a mean phonon of 43 meV the length √(ħ/2mω) is 6.9 Å. The polaron is bound by 189 meV, and its mass is 5.3.", "Holes, at the zone-boundary point k = (0, 0.5, −0.5): the conductivity mass is 1.2, and α uses ⟨√m⟩² = 4.8. Summed over the polar modes, α is 6.89, and with a mean phonon of 42 meV the length √(ħ/2mω) is 4.3 Å. The polaron is bound by 334 meV, and its mass is 170. With the band's anisotropy, the coupling adds to the polaron's mass, to first order, as α = 14.83 would in a round band. By direction and band, the masses run from about 0.39 to 260 or more, so one mass stands for them only roughly. The polaron's binding and mass count as no value, since so strongly coupled a carrier may well trap itself and hop, which a large polaron's model doesn't describe. Many carriers would lie further from the edge than the band was followed, so the conductivity mass and the polaron's mass are rough.", "Each band within 0.12 eV of an edge is calculated out to 0.4 Å⁻¹ from it, and interpolated smoothly between the calculated directions. The conductivity mass is from the carriers' mean squared speed in those bands, by Boltzmann's weights. Their kT is set to two fifths of the phonons' energy, so that a parabolic band's current would be carried at that energy.", "For the coupling and the range of masses, a band is taken as a parabola in each direction, which understates α and the polaron's mass where it flattens further out. Where it doesn't reach the phonons' energy, the parabola is fitted where it comes nearest to that, and is rough. In the coupling, a split-off band counts by its Boltzmann factor at 300 K, or is left out if it's over 0.04 eV away and flat in some direction. A polaron's mass is the conductivity mass times the factor that Feynman's whole solution gives for the ellipsoid that best fits its band."]}, "run_times": {"this_property": ["r²SCAN DFPT Γ-point phonons, permittivity and Born charges with their ground state (28 atoms, 40 k-points, further k-points of its own for the field's response): 5.6 min on 16 vCPUs (Intel Xeon).", "r²SCAN single point with band energies, 2 runs (28 atoms, 24 k-points, bands at 189 k-points): 63 s to 1.8 min each on 16 vCPUs (Intel Xeon).", "r²SCAN single point with band energies (28 atoms, 24 k-points, bands at 190 k-points): 30 s on 16 vCPUs (Intel Xeon).", "Together these used 2.4 vCPU-hours."]}}